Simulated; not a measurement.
{"formula": "C16H22STi", "space_group": "P-1", "property": "orbital make-up of the electronic states", "method": {"name": "r²SCAN+rVV10, with Löwdin's projections of the states", "program": "our DFT code", "known_error": "In our tests on 61 crystals, our DFT code and VASP agreed within 0.05 eV on a centre and 1 point on a share nine times in ten, but another choice of orbitals often changes a share by 10 to 60% of itself, and typically moves a centre by 0.1 eV, or by 0.3 for an early metal's d and 0.7 for a metal's p."}, "notes": ["Our DFT code projects the states on free atoms' orbitals, made orthogonal by Löwdin's method, and our own script averages over energy, so counts and shares are approximate.", "A shell's centre is the mean energy of the middle 80% of its filled states, over all its element's atoms, and its marks are the means around their 10% and 90% points. Its count includes its share of the bonds, so a formally empty shell has one too.", "Energies are from the valence-band top, and states are counted down to −12 eV, or −17 for Ti 3d, C 2p and S 3p. A shell may have gaps between its marks, so its centre is a mean and needn't be a level. Weight in a distant band can pull a mark far out, and the centre too.", "The shares of the highest filled and the lowest empty state are means over any states that are degenerate with them. Those within 0.3 eV can differ, since a flatter band nearby can outweigh that state.", "The rest of the states lies in shells that aren't named, such as most elements' outer s, or in no orbital, as between the atoms. Most metals' empty p shells aren't projected on, so their neighbours' counts and shares take in part of that weight.", "The remaining notes are on the crystal's structure and ground state.", "In a crystal of molecules, the gap in r²SCAN+rVV10 was typically 35 to 45% narrower than by G₀W₀ in our tests."], "values": {"filled_shells": {"Ti 3d": {"electrons_per_atom": 2.4, "centre_eV": -1.61, "lower_mark_eV": -6.7, "upper_mark_eV": -0.7}, "C 2p": {"electrons_per_atom": 3.2, "centre_eV": null, "lower_mark_eV": null, "upper_mark_eV": -1.0}, "H 1s": {"electrons_per_atom": 0.7, "centre_eV": -5.57, "lower_mark_eV": -10.7, "upper_mark_eV": -3.2}, "S 3p": {"electrons_per_atom": 4.4, "centre_eV": -1.97, "lower_mark_eV": -5.3, "upper_mark_eV": -0.5}}, "shares_within_0.3_eV_of_the_valence_band_top_percent": {"C 2p": 68, "S 3p": 19, "Ti 3d": 6, "H 1s": 5, "the rest": 2}, "shares_within_0.3_eV_of_the_conduction_band_bottom_percent": {"Ti 3d": 73, "C 2p": 16, "H 1s": 4, "S 3p": 2, "the rest": 5}, "shares_of_the_highest_filled_state_percent": {"C 2p": 69, "S 3p": 18, "Ti 3d": 6, "H 1s": 5, "the rest": 2}, "shares_of_the_lowest_empty_state_percent": {"Ti 3d": 72, "C 2p": 18, "H 1s": 4, "S 3p": 1, "the rest": 5}}, "structure": {"cell": {"a": 6.828, "b": 7.736, "c": 14.864, "alpha": 75.09, "beta": 80.21, "gamma": 81}, "sites": [["Ti", "2i", 0.174, 0.2705, 0.1729], ["C", "2i", 0.1243, 0.2612, 0.0199], ["C", "2i", 0.1359, 0.0816, 0.075], ["C", "2i", 0.195, 0.633, 0.6854], ["C", "2i", 0.1886, 0.9618, 0.5976], ["C", "2i", 0.198, 0.7662, 0.6005], ["C", "2i", 0.2268, 0.4491, 0.6839], ["C", "2i", 0.2236, 0.713, 0.5161], ["C", "2i", 0.2402, 0.303, 0.7719], ["C", "2i", 0.2542, 0.4037, 0.5975], ["C", "2i", 0.2509, 0.5327, 0.5128], ["C", "2i", 0.2703, 0.5172, 0.167], ["C", "2i", 0.2774, 0.4785, 0.4214], ["C", "2i", 0.3015, 0.1051, 0.2882], ["C", "2i", 0.3112, 0.3241, 0.0121], ["C", "2i", 0.3298, 0.0338, 0.1014], ["C", "2i", 0.4376, 0.1839, 0.063], ["H", "2i", -0.0053, 0.3382, 0.99], ["H", "2i", 0.0154, -0.0021, 0.0954], ["H", "2i", 0.0631, 1.0085, 0.645], ["H", "2i", 0.1024, 0.3071, 0.8212], ["H", "2i", 0.1417, 0.4295, 0.4126], ["H", "2i", 0.1786, 0.0439, 0.5265], ["H", "2i", 0.19, 0.5526, 0.2315], ["H", "2i", 0.2287, 0.1578, 0.349], ["H", "2i", 0.2267, 0.8166, 0.451], ["H", "2i", 0.2525, 0.6326, 0.1075], ["H", "2i", 0.2707, 0.1706, 0.7558], ["H", "2i", 0.2823, 0.2626, 0.5964], ["H", "2i", 0.2943, 0.9604, 0.3034], ["H", "2i", 0.309, 0.5921, 0.3622], ["H", "2i", 0.3247, 0.9857, 0.6199], ["H", "2i", 0.3494, 0.456, 0.9742], ["H", "2i", 0.3586, 0.3195, 0.8091], ["H", "2i", 0.385, 0.9063, 0.1442], ["H", "2i", 0.4007, 0.3708, 0.4181], ["H", "2i", 0.43, 0.4848, 0.1745], ["H", "2i", 0.4594, 0.1286, 0.2742], ["H", "2i", 0.4116, 0.8086, 0.9261], ["S", "2i", 0.1731, 0.6978, 0.794]], "relaxed_in": "r²SCAN+rVV10", "starting_structure": "a measured one from the Crystallography Open Database"}, "ground_state": {"method": "r²SCAN+rVV10", "program": "our DFT code", "energy_above_hull_meV_per_atom": 161, "magnetic_order": "none"}, "notes_on_the_results": {"notes": ["Part of C 2p lies far down, among the s bands, which pull its lower mark down to −10.3 eV, and can pull its centre too, which comes out at −4.67 eV, so neither is given as a value."]}, "run_times": {"this_property": ["Our DFT code, r²SCAN+rVV10 single point with density of states (80 atoms, 48 k-points, 288-point k-mesh for the density of states): 2.8 min on 16 vCPUs (AMD EPYC)."]}}